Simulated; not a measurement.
{"formula": "Cs2MnBr4", "space_group": "Pnma", "property": "relaxed structure and formation energy", "method": {"name": "r²SCAN+U+rVV10 (U = 1.7 eV on Mn)", "program": "dft", "known_error": "On oxides and halides with a U in our tests, it missed measured formation enthalpies by 0.03 eV per atom and volumes by 2% on average. Its competing phases and elements may have used one too. Put on one zero, their energies agreed within 0.13 meV per atom in nine of ten, but about one magnetic run in fifty ended in another state."}, "notes": ["The hull is built from a list of measured and predicted phases of these elements, in the same method. Most of those were relaxed by a learned potential and then loosely by DFT, which in a few left the potential's cell as it was.", "The energies of the metals with a U, and of O₂, F₂ and Cl₂, each have a shift that is fitted to measured formation enthalpies.", "A label such as Cs1 counts that element's sites, in the structure's order.", "The formation energy is relative to bcc Cs, Mn's fitted energy and solid Br₂.", "A real form can lie above another if it is made at high pressure or temperature. DFT can also misrank two forms, as r²SCAN puts rutile above anatase, and hcp Co above bcc.", "In our tests on five chlorides and bromides, the gap in r²SCAN with a U was up to 1.5 eV too narrow.", "r²SCAN+U+rVV10 can choose the wrong magnetic order, or give one to a crystal that really has none."], "values": {"formation_energy_eV_per_atom": -1.739, "energy_above_hull_meV_per_atom": 23, "band_gap_eV": 4.14, "gap_is_direct": true, "least_direct_gap_eV": 4.14, "density_g_per_cm3": 3.99, "volume_Å3_per_atom": 38.07, "magnetic_order": "antiferromagnetic", "kind_of_order_is_decided_in_this_method": true, "net_moment_μB_per_formula_unit": 0.0, "dimensions_of_bonding": 3, "is_polar": false, "nearest_neighbours_Å": {"Mn–Br": 2.49, "Cs–Br": 3.59}, "neighbours": {"Cs1": "9 Br at 3.59 to 3.98 Å", "Cs2": "11 Br at 3.66 to 4.43 Å and 1 Mn at 4.09 Å", "Mn": "4 Br (2 at 2.49 and 2 at 2.50 Å) [MnBr₄ tetrahedron, angles 105 to 118°]", "Br1": "1 Mn at 2.50 Å and 5 Cs at 3.65 to 4.36 Å", "Br2": "1 Mn at 2.50 Å and 5 Cs at 3.59 to 4.10 Å", "Br3": "1 Mn at 2.49 Å and 5 Cs (4 at 3.61 to 3.88 and 1 at 4.43 Å)"}, "lowest_mixture_of_other_formulas": [{"formula": "CsMnBr3", "space_group": "P6_3/mmc", "share_of_atoms": 0.714, "formation_energy_eV_per_atom": -1.643, "structure_is_from": "the Materials Project"}, {"formula": "CsBr", "space_group": "Pm-3m", "share_of_atoms": 0.286, "formation_energy_eV_per_atom": -2.06, "structure_is_from": "the Materials Project"}], "energy_above_that_mixture_meV_per_atom": 23}, "measured": ["Measured at an unlisted temperature: a = 10.150 Å, b = 7.706 Å and c = 13.700 Å (Goodyear et al., Acta Crystallographica B 28, 1231, 1972; COD 2106967). The relaxed volume is 0.5% smaller. In the measured cell, the relaxed fractional coordinates put every atom within 0.11 Å of its measured place.", "Measured: density 3.81 g/cm³ (orthorhombic, flotation).", "Measured: density 3.92 g/cm³ (orthorhombic, X-ray density).", "Measured: volume 38.27 Å³/atom (diffraction)."], "structure": {"cell": {"a": 10.223, "b": 7.71, "c": 13.523}, "sites": [["Cs", "4c", 0.0232, 0.25, 0.1684], ["Cs", "4c", 0.3709, 0.25, 0.9056], ["Mn", "4c", 0.2704, 0.25, 0.5775], ["Br", "4c", 0.0129, 0.25, 0.8984], ["Br", "4c", 0.1838, 0.25, 0.4045], ["Br", "8d", 0.1706, 0.5101, 0.6556]], "relaxed_in": "r²SCAN+U+rVV10 (U = 1.7 eV on Mn)", "before_relaxation": {"source": "a measured one from the Crystallography Open Database", "space_group": "Pnma", "cell": {"a": 10.15, "b": 7.706, "c": 13.7}, "sites": [["Cs", "4c", 0.02, 0.25, 0.1749], ["Cs", "4c", 0.3685, 0.25, 0.9025], ["Mn", "4c", 0.2709, 0.25, 0.5761], ["Br", "4c", 0.0121, 0.25, 0.9061], ["Br", "4c", 0.1844, 0.25, 0.4093], ["Br", "8d", 0.1778, 0.5024, 0.656]]}}, "notes_on_the_results": {"notes": ["DFT reaches this structure both by itself and after a learned potential has taken the relaxation's first steps. No distortion of lower symmetry was looked for, except any that an order of spins or orbitals brings, so the crystal may be unstable against one.", "The lowest orders that were compared lie within 1 meV per magnetic atom of each other, so in this method the crystal would order only below about 10 K, if at all, unless other pairs of spins couple more strongly.", "Another structure of this formula, one built by analogy in space group I4/mmm, lies 12 meV per atom below the crystal. That structure has a formation energy of −1.750 eV per atom and 36.3 Å³ per atom, and is listed with 7 atoms in its primitive cell. On its own mesh of k-points, that structure's gap is 4.0 eV in r²SCAN+U+rVV10 (a full calculation may find another magnetic order, and a gap that differs by about 1 eV).", "Occupations of the d shells' natural orbitals, out of 1 for each spin, with U = 1.7 eV on Mn: Mn, majority 1.00 × 2, 0.99 × 3 and minority 0.08 × 2, 0.07, 0.04 × 2.", "The band gap is direct, at Γ."]}, "run_times": {"relaxation_and_ground_state": ["The learned potential PET-OMat, first guess at the structure, which DFT may not use (28 atoms): 9 s on 4 vCPUs (AMD EPYC).", "r²SCAN+U+rVV10 single point, 13 runs (spin-polarised): from 14 s (28 atoms, 12 k-points, light settings) to 30 s (56 atoms, 8 k-points, light settings) on 16 vCPUs (AMD EPYC), summing to 4.4 min.", "r²SCAN+U+rVV10 relaxation, 4 runs (28 atoms, spin-polarised): from 29 s (8 k-points, 4 steps) to 66 s (54 k-points, 2 steps) on 16 vCPUs (AMD EPYC), summing to 3.1 min.", "r²SCAN+U+rVV10 single point with band energies, 2 runs (28 atoms, 54 k-points, spin-polarised): 61 s (bands at 4 k-points) and 2.0 min (bands at 28 k-points) on 16 vCPUs (AMD EPYC).", "Together these used 2.8 vCPU-hours."]}}